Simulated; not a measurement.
{"material": "amorphous Ti₀.₇Hf₀.₃O₁.₄₅N₀.₃₆ on InGaSb₂", "family": "amorphous insulators on silicon, germanium and other cubic channels", "design": {"channel": "InGaSb2", "host": "Ti", "guest": "Hf", "share": 0.3, "nitrogen": 0.2}, "what": "one cell of amorphous Ti₀.₇Hf₀.₃O₁.₄₅N₀.₃₆", "formula": "Hf11Ti26N14O53", "method": "Quenched from the melt with the learned potential PET-MAD, which also gave the vibrations, and relaxed with its cell in r²SCAN (our DFT code). The gap with vibrations is from one snapshot, so its difference from the gap at rest is noisy. A gap is at Γ. It passes over one filled level for every 20 anions, and up to as many empty ones that are spread over fewer than ten atoms. The number of empty levels that are passed over is 0 in r²SCAN, 0 in HSE06, and in dielectric-dependent PBE0 0 at rest and 1 in the snapshot. So those four gaps may not all end on the same level. With no empty level passed over in each, and the same filled ones, the gaps would be 2.69, 3.67, 3.95 and 3.67 eV. Our DFT code is version 0.2.0, and VASP is version 6.6.1, in our patched build r10. PET-MAD gives forces in two ways, as the gradient of its energy and by a quicker direct prediction, which needn't agree with it. This cell was quenched with the gradient, and the glasses in the method's own check against measurements with the direct forces. The optical permittivity is from r²SCAN in VASP.", "check_against_measurements": {"summary": "This method failed its check, against internal photoemission from one group on 12 channels and photoemission from seven groups on silicon. Between channels, a change in the insulator's conduction edge over the channel's valence edge was 0.68 eV off (root mean square), where 0.5 was allowed and predicting no change gives 0.70. A change of insulator was 0.69 eV off for electrons, against 0.64, and 0.87 for holes, against 0.92. Without silica, both were about twice as far off as predicting no change. Against internal photoemission, the conduction edges of insulators other than silica lay 0.5 eV too low on silicon, on average, and 0.5 eV too high on germanium. Barriers for holes were 0.7 eV too high on average, and Al₂O₃'s and HfO₂'s on silicon 0.9 to 2.3 eV too high. Nine of the alloy channels weren't compared, SiGe among them. The channel's gap, which the barrier for electrons subtracts, is unchecked, as are the density, the permittivity and the bonds.", "properties": {}}, "caveats": ["By our own rule, a cell is partly crystallised if its cations' strongest Bragg peak is over half a perfect crystal's. Glassy ones have 0.15 to 0.4 of it, and some lie between.", "The hybrid's gaps of these glasses can miss those of real films by about 2 eV either way. Silica's is 9.9 eV against a measured 8.9 (Afanas'ev and Stesmans, 2000)."], "quench_ps": 14.1, "partly_crystallised": false, "density_g_cm3": 5.258, "optical_permittivity_zz": 5.204, "gap_ev": {"r2scan": 2.691, "hse06": 3.672, "dielectric_dependent_pbe0": 3.946, "dielectric_dependent_pbe0_with_vibrations": 3.732}, "cations": {"Hf": {"anions_around": 6.455, "median_bond_angstrom": 2.119}, "Ti": {"anions_around": 5.269, "median_bond_angstrom": 1.941}}, "largest_force_left_ev_angstrom": 0.036, "structure_from_learned_potential": {"lattice_angstrom": [[11.039, 0.0, 0.0], [0.0, 11.039, 0.0], [0.0, 0.0, 11.039]], "sites_fractional": [["Hf", 0.2228, 0.0394, 0.193], ["O", 0.6293, 0.777, 0.044], ["O", 0.6752, 0.3809, 0.2967], ["Hf", 0.0048, 0.4625, 0.706], ["O", 0.3864, 0.0671, 0.2743], ["N", 0.0925, 0.6682, 0.3046], ["O", 0.6342, 0.8749, 0.4916], ["Ti", 0.0365, 0.2273, 0.0854], ["O", 0.5554, 0.6846, 0.6692], ["O", 0.4455, 0.3508, 0.0417], ["O", 0.8659, 0.2532, 0.0741], ["O", 0.017, 0.3125, 0.2298], ["O", 0.7941, 0.6647, 0.9188], ["N", 0.028, 0.0785, 0.1727], ["Ti", 0.9999, 0.9655, 0.0227], ["Hf", 0.1626, 0.1695, 0.8137], ["Ti", 0.1601, 0.7711, 0.1587], ["O", 0.2286, 0.2351, 0.1649], ["Hf", 0.3467, 0.5901, 0.2782], ["Ti", 0.2517, 0.2977, 0.323], ["O", 0.0275, 0.5663, 0.548], ["Hf", 0.8959, 0.6771, 0.258], ["Ti", 0.7308, 0.1519, 0.0144], ["O", 0.6886, 0.8896, 0.7774], ["N", 0.3008, 0.1514, 0.6078], ["O", 0.1487, 0.2853, 0.9634], ["O", 0.6812, 0.519, 0.4947], ["Ti", 0.1532, 0.2093, 0.5481], ["O", 0.9211, 0.4573, 0.868], ["O", 0.0941, 0.2986, 0.7018], ["O", 0.4269, 0.4223, 0.594], ["O", 0.732, 0.0401, 0.3509], ["Ti", 0.5846, 0.8505, 0.6587], ["Ti", 0.9903, 0.1528, 0.3393], ["O", 0.9139, 0.4899, 0.3553], ["Ti", 0.8015, 0.8896, 0.4245], ["N", 0.4567, 0.9474, 0.6954], ["N", 0.719, 0.6106, 0.2416], ["Ti", 0.795, 0.3843, 0.4802], ["Hf", 0.8475, 0.4013, 0.1974], ["O", 0.1069, 0.8252, 0.5565], ["Hf", 0.7506, 0.852, 0.9339], ["Ti", 0.9667, 0.6668, 0.981], ["Ti", 0.1751, 0.6625, 0.813], ["Ti", 0.6118, 0.5462, 0.3382], ["O", 0.5859, 0.0525, 0.965], ["Ti", 0.5016, 0.0536, 0.1333], ["N", 0.9141, 0.5481, 0.0978], ["O", 0.3378, 0.2349, 0.8458], ["Ti", 0.6735, 0.5721, 0.6593], ["Ti", 0.5693, 0.358, 0.1473], ["Ti", 0.6265, 0.7708, 0.2048], ["Ti", 0.2841, 0.4942, 0.5775], ["O", 0.5352, 0.1121, 0.4494], ["O", 0.2585, 0.7815, 0.7475], ["O", 0.1859, 0.3764, 0.4888], ["O", 0.5545, 0.1964, 0.7166], ["N", 0.3596, 0.0877, 0.0376], ["N", 0.5438, 0.9162, 0.2247], ["O", 0.6713, 0.4766, 0.7991], ["O", 0.8367, 0.2531, 0.3503], ["O", 0.9772, 0.78, 0.1233], ["N", 0.2046, 0.876, 0.2839], ["O", 0.215, 0.4578, 0.2731], ["N", 0.2719, 0.6157, 0.4565], ["O", 0.2078, 0.5166, 0.7267], ["O", 0.135, 0.6632, 0.9786], ["Ti", 0.9417, 0.0436, 0.5902], ["N", 0.6173, 0.1869, 0.1683], ["O", 0.2677, 0.0179, 0.8214], ["Ti", 0.7752, 0.4995, 0.9271], ["O", 0.3048, 0.69, 0.143], ["O", 0.0305, 0.0956, 0.9279], ["O", 0.7379, 0.2319, 0.8717], ["O", 0.7797, 0.8316, 0.2619], ["O", 0.8134, 0.0074, 0.0261], ["O", 0.8053, 0.6604, 0.6567], ["O", 0.3356, 0.8751, 0.4854], ["O", 0.4806, 0.4765, 0.2379], ["O", 0.8864, 0.7399, 0.4359], ["O", 0.9391, 0.9995, 0.4177], ["O", 0.667, 0.2762, 0.5189], ["Hf", 0.4475, 0.081, 0.8333], ["Ti", 0.9544, 0.7288, 0.6096], ["O", 0.1601, 0.9157, 0.0556], ["N", 0.1608, 0.1549, 0.3767], ["O", 0.8729, 0.8883, 0.6024], ["N", 0.8414, 0.3821, 0.6365], ["Ti", 0.6717, 0.1821, 0.3524], ["O", 0.5073, 0.687, 0.3246], ["Ti", 0.3177, 0.2524, 0.0153], ["Hf", 0.4774, 0.9512, 0.3936], ["Ti", 0.1954, 0.7798, 0.4268], ["Hf", 0.2672, 0.9365, 0.6562], ["N", 0.0169, 0.6636, 0.7628], ["O", 0.0932, 0.053, 0.6631], ["O", 0.6967, 0.4175, 0.0607], ["O", 0.9799, 0.1959, 0.514], ["Hf", 0.4567, 0.2412, 0.5588], ["O", 0.9358, 0.8467, 0.917], ["O", 0.8128, 0.1163, 0.6677], ["Ti", 0.0907, 0.5257, 0.388], ["Ti", 0.7256, 0.2457, 0.7045], ["O", 0.3981, 0.2969, 0.3835]]}, "structure_after_r2scan": {"lattice_angstrom": [[11.042, -0.095, 0.244], [-0.095, 11.102, 0.289], [0.244, 0.289, 10.967]], "sites_fractional": [["Hf", 0.2249, 0.0485, 0.1935], ["O", 0.6322, 0.7801, 0.0557], ["O", 0.673, 0.3763, 0.2926], ["Hf", 0.0005, 0.4523, 0.7076], ["O", 0.3857, 0.0644, 0.2792], ["N", 0.0953, 0.6707, 0.3053], ["O", 0.6346, 0.8771, 0.4934], ["Ti", 0.0256, 0.2269, 0.0739], ["O", 0.5451, 0.6858, 0.6666], ["O", 0.4624, 0.349, 0.0233], ["O", 0.8584, 0.2557, 0.072], ["O", 0.0194, 0.315, 0.2118], ["O", 0.7953, 0.6733, 0.9199], ["N", 0.0277, 0.0841, 0.1741], ["Ti", 0.9992, 0.9652, 0.0286], ["Hf", 0.1699, 0.1651, 0.8127], ["Ti", 0.1647, 0.78, 0.1581], ["O", 0.257, 0.2464, 0.1661], ["Hf", 0.3498, 0.5941, 0.2709], ["Ti", 0.2604, 0.304, 0.3196], ["O", 0.0212, 0.5633, 0.5508], ["Hf", 0.8983, 0.6797, 0.2622], ["Ti", 0.7305, 0.1494, 0.0158], ["O", 0.6754, 0.8884, 0.7845], ["N", 0.2938, 0.1528, 0.6073], ["O", 0.159, 0.2777, 0.9612], ["O", 0.6771, 0.513, 0.4948], ["Ti", 0.1478, 0.2101, 0.5484], ["O", 0.9067, 0.4496, 0.8666], ["O", 0.0874, 0.2905, 0.7047], ["O", 0.4272, 0.4208, 0.5926], ["O", 0.7392, 0.0455, 0.3524], ["Ti", 0.5806, 0.8505, 0.6621], ["Ti", 0.9904, 0.1587, 0.3377], ["O", 0.9169, 0.4873, 0.3546], ["Ti", 0.8054, 0.8908, 0.4266], ["N", 0.4537, 0.9489, 0.6895], ["N", 0.7223, 0.6108, 0.2458], ["Ti", 0.7963, 0.3846, 0.4806], ["Hf", 0.8512, 0.4057, 0.1924], ["O", 0.1, 0.8219, 0.5556], ["Hf", 0.751, 0.8569, 0.9356], ["Ti", 0.9683, 0.6769, 0.9807], ["Ti", 0.1717, 0.6539, 0.8086], ["Ti", 0.6091, 0.5363, 0.3363], ["O", 0.5863, 0.0476, 0.9711], ["Ti", 0.5026, 0.053, 0.138], ["N", 0.9241, 0.5595, 0.1017], ["O", 0.3475, 0.2267, 0.8368], ["Ti", 0.6582, 0.5725, 0.6552], ["Ti", 0.5687, 0.3597, 0.1412], ["Ti", 0.6304, 0.7735, 0.2169], ["Ti", 0.2835, 0.4899, 0.5757], ["O", 0.535, 0.1184, 0.4487], ["O", 0.2594, 0.7747, 0.74], ["O", 0.1839, 0.3785, 0.4926], ["O", 0.5532, 0.1863, 0.7161], ["N", 0.3611, 0.0878, 0.0385], ["N", 0.5471, 0.9179, 0.2348], ["O", 0.6544, 0.4834, 0.8019], ["O", 0.842, 0.2594, 0.351], ["O", 0.9833, 0.7885, 0.1255], ["N", 0.2073, 0.8788, 0.2829], ["O", 0.216, 0.4632, 0.2739], ["N", 0.272, 0.6154, 0.4537], ["O", 0.2005, 0.5079, 0.7252], ["O", 0.137, 0.6687, 0.9735], ["Ti", 0.9421, 0.0346, 0.5953], ["N", 0.6162, 0.1872, 0.1681], ["O", 0.2673, 0.01, 0.8246], ["Ti", 0.7646, 0.5107, 0.9149], ["O", 0.308, 0.7, 0.1377], ["O", 0.027, 0.099, 0.9275], ["O", 0.735, 0.2294, 0.869], ["O", 0.7838, 0.8331, 0.2661], ["O", 0.8119, 0.0063, 0.0302], ["O", 0.7979, 0.6489, 0.66], ["O", 0.3308, 0.8763, 0.4873], ["O", 0.4811, 0.4797, 0.2231], ["O", 0.8876, 0.7399, 0.4385], ["O", 0.9431, 0.9989, 0.4202], ["O", 0.6703, 0.2715, 0.5209], ["Hf", 0.4484, 0.0695, 0.8379], ["Ti", 0.949, 0.7244, 0.6109], ["O", 0.1615, 0.929, 0.0576], ["N", 0.1584, 0.1654, 0.374], ["O", 0.8656, 0.8793, 0.6047], ["N", 0.8417, 0.3697, 0.6357], ["Ti", 0.6757, 0.1846, 0.3508], ["O", 0.5082, 0.6776, 0.3261], ["Ti", 0.3289, 0.2536, 0.0064], ["Hf", 0.479, 0.9572, 0.4028], ["Ti", 0.1968, 0.7797, 0.4289], ["Hf", 0.2635, 0.9365, 0.6581], ["N", 0.0134, 0.6595, 0.766], ["O", 0.0912, 0.0453, 0.6674], ["O", 0.7032, 0.4291, 0.06], ["O", 0.9777, 0.1885, 0.5165], ["Hf", 0.4567, 0.2417, 0.5614], ["O", 0.938, 0.8561, 0.9177], ["O", 0.811, 0.1008, 0.6746], ["Ti", 0.0902, 0.5275, 0.3901], ["Ti", 0.7266, 0.2323, 0.7007], ["O", 0.4027, 0.3034, 0.3859]]}, "run_times": ["r²SCAN and HSE06 on the channel's crystal in our DFT code (8 atoms): 296 s on 16 vCPUs (Intel Xeon).", "melt and quench of the insulator on the channel with PET-MAD, 10 runs (268 atoms): 1,171 to 1,939 s each on 16 vCPUs (AMD EPYC).", "r²SCAN relaxation of the stack in our DFT code, 10 runs (268 atoms): 574 to 1,452 s each on 16 vCPUs (AMD EPYC, Intel Xeon).", "melt, quench and vibrations of the glass with PET-MAD, on its energy's gradient, 6 runs (104 atoms): 2,185 to 4,275 s each on 4 vCPUs (AMD EPYC, Intel Xeon).", "r²SCAN relaxation of the glass in our DFT code, 6 runs (104 atoms): 189 to 684 s each on 16 vCPUs (AMD EPYC).", "levels of the glass in our DFT code, once with HSE06 and twice with dielectric-dependent PBE0, 6 runs (104 atoms): 387 to 949 s each on 16 vCPUs (AMD EPYC, Intel Xeon)."]}